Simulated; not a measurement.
{"formula": "Ga3BN4", "space_group": "Cm", "property": "phonon spectrum", "method": {"name": "harmonic phonons by finite displacements in r²SCAN", "program": "Our DFT code for the forces and phonopy 4.13 for the interpolation, with our own scripts for the force constants and sums", "known_error": "In our tests of r²SCAN, 11 of 136 crystals with a measured structure had an imaginary mode, and in 7 crystals whose lowest mode was at 20i to 73i cm⁻¹, VASP's lay within 9 cm⁻¹ of it."}, "notes": ["The force constants are from frozen waves at 12 distinct wavevectors, on a superlattice that is at least 10 Å across.", "The LO–TO splitting is from Born charges and ε∞ found by perturbation theory in our DFT code with r²SCAN.", "The optical frequencies at Γ are without the shift of the longitudinal modes.", "The zone's boundary is listed only where a wave doubles the cell.", "The dispersion's lines are in the reciprocal axes of the conventional cell, and run from Γ up to the wave that doubles the primitive cell. A point with * is interpolated, which is least sure for the lowest branches, and can make a real mode imaginary. At ζ = 0 the longitudinal modes have their shift for that direction.", "A negative frequency is an imaginary one.", "Wavevectors q are in the reciprocal axes of the conventional cell.", "The remaining notes are on the crystal's structure and ground state.", "The gap in r²SCAN is typically 20 to 30% too narrow, by our tests."], "caution": "Some of these results are doubtful; see the notes after them.", "structure": {"cell": {"a": 11.122, "b": 3.045, "c": 5.264, "beta": 117}, "sites": [["Ga", "2a", 0, 0, 0], ["Ga", "2a", 0.2404, 0, 0.5795], ["Ga", "2a", 0.4822, 0, 0.4809], ["B", "2a", 0.7351, 0, 0.0501], ["N", "2a", 0.0517, 0, 0.3894], ["N", "2a", 0.2871, 0, 0.256], ["N", "2a", 0.5748, 0, 0.8993], ["N", "2a", 0.8011, 0, 0.8373]], "relaxed_in": "r²SCAN", "starting_structure": "an ordered model of a disordered alloy, made by putting other elements into a structure from the Materials Project or the Crystallography Open Database and relaxing it with the learned potential PET-OMat"}, "values": {"has_imaginary_modes": true, "most_imaginary_frequency_cm-1": -214, "most_imaginary_at": "q = (0, 0, 1/2)", "highest_frequency_cm-1": 954, "optical_frequencies_at_gamma_cm-1": [-175, 151, 158, 194, 205, 233, 363, 372, 468, 483, 592, 602, 638, 652, 658, 698, 726, 768, 775, 808, 825], "highest_longitudinal_frequency_at_gamma_cm-1": 954, "frequencies_at_zone_boundary_cm-1": {"q = (0, 0, 1/2)": [-214, 137, 144, 164, 169, 185, 225, 237, 258, 323, 362, 468, 477, 603, 603, 661, 670, 691, 693, 733, 747, 803, 836, 908], "q = (1, 0, 1/2)": [-208, 127, 136, 149, 175, 203, 222, 235, 262, 326, 368, 458, 487, 602, 606, 648, 661, 693, 712, 722, 737, 802, 840, 926], "q = (1, 0, 0)": [-175, 116, 119, 150, 151, 169, 205, 242, 273, 331, 364, 458, 487, 587, 600, 647, 648, 691, 700, 730, 743, 801, 823, 938], "q = (1/2, 1/2, 1/2)": [148, 168, 172, 188, 200, 225, 270, 280, 327, 376, 394, 520, 531, 592, 623, 646, 696, 704, 734, 740, 760, 791, 807, 816], "q = (1/2, 1/2, 0)": [150, 170, 205, 214, 227, 242, 247, 278, 343, 362, 404, 521, 545, 585, 631, 638, 705, 724, 730, 749, 755, 777, 802, 820]}, "dispersion_cm-1": {"(ζ, 0, 0)": {"ζ = 0": [-175, 0, 0, 0, 151, 158, 194, 206, 233, 363, 373, 469, 542, 599, 602, 641, 652, 661, 698, 730, 772, 792, 810, 948], "ζ = 1/4*": [-174, 38, 38, 78, 150, 158, 192, 204, 241, 364, 368, 467, 535, 597, 602, 639, 652, 668, 699, 729, 767, 794, 812, 947], "ζ = 1/2*": [-173, 74, 76, 146, 150, 159, 187, 203, 258, 356, 365, 464, 517, 592, 601, 640, 650, 683, 699, 726, 758, 797, 817, 944], "ζ = 3/4*": [-174, 102, 109, 144, 156, 178, 200, 216, 272, 339, 364, 460, 497, 588, 601, 645, 648, 691, 700, 725, 750, 800, 821, 940], "ζ = 1": [-175, 116, 119, 150, 151, 169, 205, 242, 273, 331, 364, 458, 487, 587, 600, 647, 648, 691, 700, 730, 743, 801, 823, 938]}, "(0, ζ, 0)": {"ζ = 0": [0, 0, 0, 143, 152, 158, 205, 231, 233, 372, 385, 468, 483, 592, 603, 638, 658, 695, 726, 768, 775, 808, 813, 825], "ζ = 1/4*": [69, 122, 159, 174, 212, 220, 228, 244, 324, 355, 384, 501, 518, 597, 618, 637, 683, 703, 743, 757, 761, 783, 803, 825], "ζ = 1/2*": [150, 175, 207, 211, 220, 235, 254, 281, 344, 364, 397, 520, 546, 589, 631, 639, 706, 720, 731, 749, 756, 777, 799, 822], "ζ = 3/4*": [106, 160, 179, 197, 213, 223, 234, 264, 305, 338, 365, 495, 511, 586, 626, 654, 689, 694, 719, 739, 762, 790, 808, 876], "ζ = 1": [-175, 116, 119, 150, 151, 169, 205, 242, 273, 331, 364, 458, 487, 587, 600, 647, 648, 691, 700, 730, 743, 801, 823, 938]}, "(0, 0, ζ)": {"ζ = 0": [-175, 0, 0, 0, 151, 158, 194, 206, 233, 363, 373, 480, 527, 594, 602, 643, 652, 666, 698, 742, 769, 794, 819, 912], "ζ = 1/8*": [-182, 44, 54, 76, 155, 163, 192, 208, 236, 363, 367, 479, 520, 598, 602, 643, 653, 670, 698, 744, 764, 795, 822, 911], "ζ = 1/4*": [-197, 85, 98, 146, 165, 173, 188, 214, 245, 353, 363, 477, 503, 602, 602, 650, 656, 678, 696, 743, 755, 798, 828, 910], "ζ = 3/8*": [-209, 119, 130, 171, 172, 184, 205, 223, 257, 333, 363, 473, 484, 603, 603, 660, 663, 687, 694, 737, 750, 802, 834, 909], "ζ = 1/2": [-214, 137, 144, 164, 169, 185, 225, 237, 258, 323, 362, 468, 477, 603, 603, 661, 670, 691, 693, 733, 747, 803, 836, 908]}}, "density_of_states": {"bin_width_cm-1": 50, "percent_of_modes": [0, 1, 4, 12, 11, 5, 4, 6, 0, 3, 5, 4, 8, 8, 10, 8, 7, 1, 1, 0], "percent_imaginary": 1.5}, "mean_frequency_cm-1": null, "zero_point_energy_meV_per_atom": null, "vibrational_entropy_J_per_K_mol_atoms": null, "isochoric_heat_capacity_J_per_K_mol_atoms": null}, "ground_state": {"method": "r²SCAN", "program": "our DFT code", "energy_above_hull_meV_per_atom": 271, "magnetic_order": "none"}, "notes_on_the_results": {"notes": ["There are imaginary modes at 5 of the 12 wavevectors that were calculated. The lowest calculated mode is 214i cm⁻¹ at q = (0, 0, 1/2). It has 43% of its kinetic energy on N, 42% on B and 15% on Ga, and moves the atoms mostly along b. B moves furthest. So the crystal would distort at 0 K, unless zero-point motion prevents it. Heat can make such a structure stable, which harmonic phonons can't show.", "The sums over the modes don't count as values, since they need every mode to be real. With every imaginary mode, which is 1.5% of all, taken as a real one of the same size, the sums over the zone give a mean frequency of 478 cm⁻¹, a zero-point energy of 88.9 meV per atom, and at 298 K an entropy of 14.1 and a heat capacity of 16.1 J/(K·mol of atoms). The lowest gap in the spectrum runs from 409 to 458 cm⁻¹.", "The remaining notes are on the crystal's structure and ground state.", "Another structure of this formula, one from the Materials Project in space group P-43m, lies 45 meV per atom below the crystal."]}, "run_times": {"this_property": ["Our DFT code, r²SCAN single point, 131 runs: from 9 s (8 atoms, 192 k-points) to 30 s (16 atoms, 96 k-points) on 4 vCPUs, summing to 40 min.", "Our DFT code, r²SCAN single point, 108 runs: from 7 s (24 atoms, 64 k-points) to 31 s (48 atoms, 32 k-points) on 16 vCPUs, summing to 32 min.", "Our DFT code, r²SCAN DFPT permittivity and Born charges with their ground state (8 atoms, 200 k-points, further k-points of its own for the field's response): 3 s on one H100 GPU.", "phonopy, phonon spectrum and thermal properties from given force constants (8 atoms): 6 s on 4 vCPUs (AMD EPYC).", "phonopy, phonon density of states from given force constants (8 atoms): 3 s on 4 vCPUs (Intel Xeon).", "phonopy, phonon dispersion from given force constants (8 atoms): 1 s on 4 vCPUs (Intel Xeon).", "Together these used 11 vCPU-hours and 3 s of an H100."]}}